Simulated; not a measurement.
{"formula": "YP3O9", "space_group": "P2_1/m", "property": "effective masses", "method": {"name": "r²SCAN without spin–orbit coupling or phonons, as the bare bands' conductivity masses, averaged over each edge's carriers at 300 K", "program": "The DFT code and BoltzTraP2 26.3.1", "known_error": "We have no test on bands as narrow as its holes', whose masses depend strongly on the functional, and whose real carriers often hop as small polarons, while in our tests the electrons' masses of 12 semiconductors were 8% off HSE06's."}, "notes": ["A carrier's mass is the harmonic mean over directions.", "The distance to the next band is the least at one k-point, among the states within 0.1 eV of the edge.", "Values are capped at 50 mₑ. A heavier mass is only rough, and the interpolation's noise can make it far too light.", "Coordinates of k are in the reciprocal axes of the conventional cell.", "The remaining notes are on the crystal's structure and ground state.", "The gap in r²SCAN is typically 20 to 30% too narrow, by our tests."], "values": {"electron_mass_mₑ": 0.56, "electron_masses_by_direction_mₑ": {"at 26° from [101]": 0.55, "along b": 0.56, "along [10−1]": 0.59}, "electron_density_of_states_mass_mₑ": 0.56, "effective_density_of_conduction_states_at_300_K_per_cm3": 1e+19, "conduction_bottom_at": "Γ", "distance_to_the_next_conduction_band_eV": 0.59, "hole_mass_mₑ": 11, "hole_masses_by_direction_mₑ": {"along c": 4.9, "along b": 16, "along a": "over 50"}, "hole_density_of_states_mass_mₑ": 11, "effective_density_of_valence_states_at_300_K_per_cm3": 9.4e+20, "valence_top_at": "zone-boundary point k = (0.5, 0, 0)", "distance_to_the_next_valence_band_eV": 0.0}, "structure": {"cell": {"a": 7.008, "b": 9.714, "c": 11.047, "beta": 91.86}, "sites": [["Y", "2e", 0.1731, 0.25, 0.4633], ["Y", "2e", 0.3117, 0.25, 0.9815], ["P", "2e", 0.6851, 0.25, 0.3727], ["P", "2e", 0.8224, 0.25, 0.8949], ["P", "4f", 0.2663, 0.0102, 0.2326], ["P", "4f", 0.3271, 0.0339, 0.716], ["O", "2e", 0.4904, 0.25, 0.4228], ["O", "2e", 0.626, 0.25, 0.9424], ["O", "2e", 0.8524, 0.25, 0.4595], ["O", "2e", 0.989, 0.25, 0.9816], ["O", "4f", 0.1492, 0.0864, 0.32], ["O", "4f", 0.151, 0.6251, 0.1974], ["O", "4f", 0.2292, 0.0911, 0.6057], ["O", "4f", 0.2804, 0.0902, 0.8363], ["O", "4f", 0.2959, 0.6279, 0.723], ["O", "4f", 0.3279, 0.0839, 0.122], ["O", "4f", 0.449, 0.5503, 0.3052]], "relaxed_in": "r²SCAN", "starting_structure": "a measured one from the Crystallography Open Database"}, "ground_state": {"method": "r²SCAN", "program": "dft", "energy_above_hull_meV_per_atom": 0, "magnetic_order": "none"}, "notes_on_the_results": {"notes": ["The valence band comes within 0.02 eV of its top at Γ too.", "Holes, whose edge lies at the zone-boundary point k = (0.5, 0, 0): 4.94 mₑ along c, 15.7 along b and 71 along a, with a harmonic mean of 10.7. Their band comes within 0.02 eV of that edge at Γ, where the gap counts as direct. Their density-of-states mass, with all bands and valleys, is 11.2 mₑ. At the edge's own wavevector, the next band lies 0.04 eV lower. Among the states within 0.1 eV of the edge, that vertical distance falls to zero."]}, "run_times": {"this_property": ["r²SCAN single point with band energies, 5 runs (52 atoms, 12 k-points): from 20 s (bands at 26 k-points) to 1.8 min (bands at 320 k-points) on 16 vCPUs (AMD EPYC), summing to 6.1 min.", "BoltzTraP2, band interpolation and Boltzmann transport (52 atoms, 15 bands, 402 irreducible k-points): 5 s on 4 vCPUs (AMD EPYC).", "Together these used 98 vCPU-minutes."]}}